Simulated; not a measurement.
{"film": "Ru", "face": "Ru(0001)", "precursor": "Ru(EtCp)2", "co_reactants": ["O3", "H2"], "abbreviations": {"EtCpH": "1-ethylcyclopentadiene, C7H10", "EtCp": "ethylcyclopentadienyl, C7H9"}, "about": "A calculated cycle of thermal atomic layer deposition (ALD), in growth on one face of the film itself, so it says nothing of nucleation on another material. Its values are calculated, and use a measurement only where they say so. The precursor and the process may never have been tried, and volatility wasn't calculated. * marks an adsorbed species, (g) a gas and (s) a solid. Formulas show which atoms are joined, and no multiple bonds.", "caveat": "In rev-vdW-DF2's tests of this slab with Cl, CO and an adatom, a finer k-mesh than the energies' moved an energy of adsorption by up to 0.01 eV (0.5%), a wider cell (where the site was the same) by 0.01 eV (0.6%), and more held layers by 0.07 eV (3.3%), where the percentages are of those energies' mean size.", "series": ["Thermal ALD on Ru(0001) with O3 and then H2, in which the metal's precursor changes", "Thermal ALD on Ru(0001) from Ru(EtCp)2, in which the co-reactant changes", "Thermal ALD from Ru(EtCp)2 and O3 and then H2, in which the film or its face changes"], "conditions": "Ru(EtCp)2 at 10 Pa for 2 s, then O3 at 100 Pa for 10 s, then H2 at 100 Pa for 10 s, each followed by 5 s in vacuum.", "method": {"slab": "The slab was cut from the crystal at rev-vdW-DF2's lattice (a = 2.711, c = 4.276 Å), and is 6.4 Å thick, with its lowest 50% of atoms held.", "dft": "Plane-wave PAW DFT in our DFT code. Each adsorbed fragment and each step was calculated alone on a slab about 11 to 14 Å wide. Learned potentials proposed poses and paths, and rev-vdW-DF2 gave the structures and the adsorbates' harmonic vibrations. r²SCAN+rVV10, optB88-vdW and RPBE are single points on those. optB88-vdW is close kin to rev-vdW-DF2, so their agreement shows little. RPBE has no dispersion, and can leave a molecule unbound on those structures, which acts as a false barrier to its landing, so its kinetics means little for bulky precursors.", "network": "The steps were listed by rule: the loss of each ligand, the scissions of small fragments, chosen transfers of H and of ligands, and the ways to volatile products. A step outside that list may be faster. A metal complex or silane that any of our cycles doses is taken only in the pose in which it lands, even where a step makes it on the face. Some have a form that is lower by 0.2 to about 2 eV, so such a step can be far too slow. A larger ligand breaks down only by the one or two routes that a rough search with the learned potential PET-MAD found easiest, and takes H in one order. That choice matters: for one Ru precursor, adding other cycles' carbon fragments cut the growth 7 to 600 times, and the precursor's own deposition thousands of times.", "rates": "Harmonic transition-state theory, on the adsorbates' own modes less a saddle's lowest, with those under 50 cm⁻¹ raised to that, and ideal gases with their full entropy. There's no tunnelling, and equivalent paths count once. Diffusion and a molecule's landing in its adsorbed state are assumed to have no barrier. An atom joins or leaves a solid, with no barrier, as a bare adatom. On a flat face a lone one usually lies well above the solid, so the last ligand may leave more easily at a real step or island. A metal atom can also do so with one of the face's O, as at a kink, and in a further run with one halogen. Either can give etching, which may or may not be real. Where DFT's layers of a compound film's own elements, or of Al or Zn, gather into islands, atoms also pass straight between those and the solids, which can speed etching as well as growth, though a step's values are a lone adatom's. Other atoms first have to leave theirs.", "simulation": "Our own mean-field rate equations, with 15 sites a nm² and nothing fitted to measurements, ran from the clean face for up to 100 cycles. Residues can go on building up for thousands, so even a growth that isn't marked as still changing may later fall, or stop. By-products never return, one with a metal, Si or B but no C or H leaves no faster than its vapour pressure in that functional allows (where it isn't also a reactant, and the calculated solids and 100 Pa of O2 can make it up; RPBE's is often many powers of ten above the others', and can give false etching), and the face keeps its structure. In a cycle, residues stay on top and block the face, and a solid that their chemical potentials favour is only noted. The precursor was also run by itself, on the steps that all its cycles on this face share, and once more with its metal's carbides, nitrides, oxides and phosphides free to grow and one atomic layer of the film within reach. Any carbon of its own can also become graphite, with no barrier, in a third such run, and in no other. In those three its own O, and its N except on a nitride, are crowded as its other fragments are. No other solid has a surface of its own, so the model can miss the growth of an oxide that ends a real window. The cycles ended sooner only where they repeated exactly, or were very slow to integrate. Any others are marked as still changing if their deposit varied by over 5% plus 0.005 atoms a nm² in the last 30, unless they swing. A swing's mean can depend on the time steps. Bare foreign adatoms that are under 1e-20 a site name no solid, unless the face also holds islands of them, or bare carbon chains.", "crowding": "A fragment's binding weakens as in DFT's layers of it, or of one with the same two or more atoms other than H, and steeply beyond the densest, which a small cell can make too sharp for a large ligand. Any other, and NH3, is raised by the layer's spreading pressure times its van der Waals footprint, and if it's volatile by at most its binding. Any attraction in DFT's layers is left out, unless single atoms gather into islands. A gas with a calculated vapour pressure counts as volatile above 1e-4 Pa, a sharp switch that can itself start or stop the growth. Only this cycle's own layers lend their curves, so another cycle on this face may crowd the same fragment differently. A molecule that may lie on top of the layer takes almost no room, so one that evaporates slowly can pile up past a layer. A metal complex's saddle is raised as its reactants are, and any other by the mean of its two sides. There are no hydrogen bonds between unlike species, so NH3 and H2O are hindered too much. In 5678 of our rev-vdW-DF2 calculations of a fragment or a saddle in a layer of another, made after this rule was chosen, the mean rise was 0.52 eV, and 0.80 eV by this rule, whose mean error was 0.50 eV (77% of the rises' mean size). 40% of those layers were of O, CO, Cl or F, and 75% on pure metals. A full layer can jam, since a step's products need their whole size in it, which can give a false lack of growth. Growth can be very sensitive to those sizes: making one residue 7% smaller cut one cycle's a hundredfold, and giving fragments that differ only in H their own sizes, in place of one, moved some onsets by over 200 K, in several functionals alike. The model also assumes that H crowds only H, that bare metal atoms crowd only each other, that a co-reactant's own O, N, halogen, Si, B, Al or Zn species crowd only each other (but for O beside a halide or oxide precursor), and that all the rest crowd each other. In DFT's layers those groups do crowd each other. The assumption stands in for a real layer's defects and for reactions on top of it, so the groups' amounts can add up to more than a real face holds. One further run has a single group. Where a layer was calculated in two cells, and its lone fragment binds more strongly in the wider one than in the narrower, that gain is left out, as is any smaller repulsion."}, "checks_against_measurements": ["This model missed our pass mark against published processes (70% of each outcome right, and temperatures within 50 K, better than guessing their median and 75% in order). So did an earlier version, whose cases guided its changes. It ran at its own doses, on flat faces, and is fitted to no case, but wasn't built blind to any. Growth counted, self-limited or not, at any temperature that the paper tried, unless one foreign solid stayed favoured. The figures are rev-vdW-DF2's. Its new cases are too few for a pass. Of 6 processes that grew the metal, it grew it in 3, but all of those are just old cases with one more dose. In 6 that grew an oxide or a nitride, it grew no metal, but nothing else either. For 7 precursors, its temperatures of decomposition were a mean 219 K from the published ones (42% of the absolute temperature; +162 K with its sign), or 120 K (23%; +40 K) if their carbon can become graphite, against 85 K for guessing their median. Many of the published ones are only upper bounds, and one is disputed. On the old cases, which are no test of the changes, it grew the metal in 19 of the 24 that did (RPBE in 4, and rev-vdW-DF2 in 2 if every adsorbate crowds every other), and wrongly in 3 of the 11 that didn't. It was off by 78 K (16%; +58 K) in 18 lowest reported temperatures of growth, against 47 K for guessing, and by 267 K (50%; +255 K) in 8 of decomposition, or 126 K (24%; +37 K) with graphite, against 86 K. Temperatures outside 50 to 650 °C count as those ends, and without graphite 9 of the 15 precursors didn't decompose below 650 °C. Most of the processes that grew the metal burn the ligands of Ru, Rh or Ir, and none confirms the model's growth from a chloride, or of a silicide or an aluminide.", "Against the tabulated enthalpies of 26 whole reactions of 12 precursors (halides, carbonyls and RuO₄), for each molecule of precursor, the mean absolute error was 1.57 eV (47% of the mean size) in rev-vdW-DF2, 1.59 (47%) in r²SCAN+rVV10, 1.94 (57%) in optB88-vdW and 1.76 (52%) in RPBE. Every one was too far uphill in every method, so the methods' spread doesn't show this error. VASP repeated three of them in all but RPBE, and was a further 0.05 to 0.36 eV uphill (2% to 13% of the error). In rev-vdW-DF2, 93 differences between them of over 0.3 eV (5.1 on average) were 15% off, and 95% had the right sign. So rev-vdW-DF2 missed our pass mark (0.5 eV and 15%). For 3 that burn two precursors' ligands, the mean absolute error was 5.53 eV (8.9% of the mean size) in rev-vdW-DF2, 4.46 (7.1%) in r²SCAN+rVV10, 5.67 (9.1%) in optB88-vdW and 4.88 (7.8%) in RPBE. So rev-vdW-DF2 missed our pass mark (the same).", "Against 15 barriers of small molecules on Ru, Rh, Ir and NiAl, derived from measurements (three are those of functionals that match molecular beams, one of them RPBE), the mean absolute error was 0.41 eV (46% of the mean size) in rev-vdW-DF2, 0.50 (55%) in r²SCAN+rVV10, 0.35 (39%) in optB88-vdW and 0.16 (18%) in RPBE. On average rev-vdW-DF2 put the 7 from the gas 0.56 eV (77%) too low, the 5 splittings on the surface 0.29 eV (31%) too low and the 3 recombinations 0.28 eV (22%) too high. In rev-vdW-DF2, 29 differences between them of over 0.2 eV (0.87 on average) were 58% off, and 86% had the right sign. So rev-vdW-DF2 missed our pass mark (0.2 eV and 25%, with differences under 50% off and 85% right in sign). RPBE met it. Trends between faces are barely tested. No measured case had a halogen, a precursor or a large ligand, or was on Mo or a silicide.", "Against 9 binding energies of H, O and small molecules on Ru, Rh and Ir, derived from measurements, the mean absolute error was 0.33 eV (29% of the mean size) in rev-vdW-DF2, 0.49 (43%) in r²SCAN+rVV10, 0.33 (29%) in optB88-vdW and 0.29 (25%) in RPBE. In rev-vdW-DF2, all of them were too strong. RPBE's error is mostly that of NH₃ and two alkanes, which it binds too weakly or not at all. In rev-vdW-DF2, 7 differences between them of over 0.2 eV (0.61 on average) were 25% off, and 100% had the right sign. So rev-vdW-DF2 missed our pass mark (0.2 eV and 25%, with differences under 50% off and 85% right in sign). Trends between faces are barely tested. No measured case had a halogen, a precursor or a large ligand, or was on Mo or a compound."], "this_network": {"fragments": 90, "steps": {"with a saddle": 148, "with no saddle on their lowest proposed path": 4, "with an estimated top": 3, "dropped, since a fragment of theirs falls apart by itself": 1}, "layers": 11}, "how_steps_are_given": "Each functional's list is the reaction energy and the barrier (electronic, in eV), and log10 of the rate constant per second at 200, 300 and 400 °C. All are for the bare face, and count from reactants that lie apart, so crowding changes them. A rate is the constant times each reactant's coverage, and a landing's is for one site at its dose's pressure. The bonds and the prefactor are rev-vdW-DF2's, and the prefactor goes with the electronic barrier at 300 °C. The lists of fastest steps rank only scissions, chosen transfers and desorption, and not additions or most other reverse steps, which may be faster.", "cycle": {"simulation": "rev-vdW-DF2's at 300 °C", "outcome": "self-limited growth", "its last cycle's balance for each Ru atom, to two figures, without traces but with side reactions, which an endless supply of gas can make huge": "Ru(EtCp)2(g) + 1.2e+07 O3(g) + 0.89 H2(g) → Ru(s) + 14 CO2(g) + 1.9e+07 O2(g) + 9.9 H2O(g)", "route": "One closed route along that cycle's net flows, for one unit of Ru. Others run beside it, so its net reaction needn't be the balance. On balance this route takes up no H2.", "net": {"reaction": "Ru(EtCp)2(g) + 37 O3(g) → Ru(s) + 14 CO2(g) + 37 O2(g) + 9 H2O(g)", "electronic energy, and free energy at 200, 300 and 400 °C with each gas at 1 bar, in eV": {"rev-vdW-DF2": [-124.66, -139.33, -142.52, -145.63], "r²SCAN+rVV10": [-141.99, -156.67, -159.86, -162.97], "optB88-vdW": [-126.61, -141.29, -144.48, -147.59], "RPBE": [-129.84, -144.52, -147.71, -150.82]}, "agreement": "The functionals agree on the sign at 300 °C, where they differ by up to 17.34 eV, or 12% of its mean size.", "by_other_methods": {"about": "Enthalpy at 298 K, partly from measurement. The gases and the solid's free atoms are in each method, in Gaussians, with rev-vdW-DF2's vibrations. The atoms condense by their elements' measured enthalpies of sublimation (CRC Handbook, 2000), and a compound forms from its elements in rev-vdW-DF2. It has no spin–orbit coupling, whose lowering of a heavy atom would put deposition further downhill. No rate or simulation uses it. Against the tabulated enthalpies of 12 reductions of gaseous halides and oxides by H₂, the mean absolute error was 0.46 eV (20% of the mean size) in ωB97M-V, 0.55 (23%) in ωB97M(2) and 0.35 (15%) in CCSD(T). So ωB97M-V missed our pass mark (0.5 eV and 15%). On the 26 reactions by which the slabs' methods were checked, the mean absolute error was 0.72 eV (21% of the mean size) in ωB97M-V, 0.85 (25%) in ωB97M(2) and 0.32 (9.4%) in CCSD(T). On the 3 that burn ligands, the mean absolute error was 1.68 eV (2.7% of the mean size) in ωB97M-V, 1.68 (2.7%) in ωB97M(2) and 0.32 (2.1%) in CCSD(T) (on the 1 that gave a value). No scored case had Rh or Ir.", "enthalpy_at_25_°C_eV": {"CCSD(T)": -138.05, "ωB97M-V": -149.25, "ωB97M(2)": -147.41}}}, "doses": [{"dose": "Ru(EtCp)2", "sum": "Ru(EtCp)2(g) → Ru(s) + CCHCHCCHC* + 2 CCHCHC* + 11/2 H2(g)", "steps": [{"step": "Ru(EtCp)2(g) → Ru(EtCp)2*", "rev-vdW-DF2": [-1.45, 0.0, 3.7, 3.6, 3.6], "r²SCAN+rVV10": [-1.83, 0.0, 3.7, 3.6, 3.6], "optB88-vdW": [-1.45, 0.0, 3.7, 3.6, 3.6], "RPBE": [0.58, 0.58, -7.1, -5.9, -5.1]}, {"step": "Ru(EtCp)2* → Ru(cyclo[C(CHCH3)CHCHCHCH])(EtCp)* + H*", "rev-vdW-DF2": [-2.03, 0.39, 10.0, 10.5, 10.9], "r²SCAN+rVV10": [-2.22, 0.37, 10.3, 10.8, 11.1], "optB88-vdW": [-1.85, 0.52, 8.6, 9.4, 10.0], "RPBE": [-0.9, 0.7, 6.8, 7.9, 8.7], "bonds_at_the_saddle": "C–H 1.45 Å", "log10_prefactor": 14.0}, {"step": "Ru(cyclo[C(CHCH3)CHCHCHCH])(EtCp)* → Ru(EtCp)* + cyclo[C(CHCH3)CHCHCHCH]*", "rev-vdW-DF2": [-0.86, 0.1, 12.1, 12.3, 12.5], "r²SCAN+rVV10": [-0.89, 0.13, 11.8, 12.1, 12.3], "optB88-vdW": [-0.93, 0.07, 12.5, 12.7, 12.8], "RPBE": [-1.11, 0.18, 11.3, 11.6, 11.9], "bonds_at_the_saddle": "Ru–C 2.59 Å", "log10_prefactor": 13.2}, {"step": "Ru(EtCp)* → Ru(cyclo[C(CHCH3)CHCHCHCH])* + H*", "rev-vdW-DF2": [-0.16, 0.72, 6.3, 7.3, 8.1], "r²SCAN+rVV10": [-0.23, 0.71, 6.4, 7.4, 8.2], "optB88-vdW": [0.09, 0.83, 5.1, 6.3, 7.2], "RPBE": [0.87, 1.09, 2.3, 4.0, 5.3], "bonds_at_the_saddle": "C–H 1.62 Å", "log10_prefactor": 13.6}, {"step": "Ru(cyclo[C(CHCH3)CHCHCHCH])* → Ru* + cyclo[C(CHCH3)CHCHCHCH]*", "rev-vdW-DF2": [-0.47, 0.45, 7.8, 8.7, 9.4], "r²SCAN+rVV10": [-0.49, 0.44, 8.0, 8.9, 9.5], "optB88-vdW": [-0.51, 0.43, 8.1, 8.9, 9.6], "RPBE": [-0.56, 0.45, 7.9, 8.8, 9.4], "bonds_at_the_saddle": "Ru–C 2.54 Å", "log10_prefactor": 12.7}, {"step": "cyclo[C(CHCH3)CHCHCHCH]* → cyclo[C(CHCH2)CHCHCHCH]* + H*", "times": "2", "rev-vdW-DF2": [-0.41, 0.56, 8.0, 8.8, 9.4], "r²SCAN+rVV10": [-0.52, 0.54, 8.2, 9.0, 9.6], "optB88-vdW": [-0.26, 0.66, 6.9, 7.9, 8.7], "RPBE": [-0.18, 0.69, 6.5, 7.6, 8.4], "bonds_at_the_saddle": "C–H 1.38 Å", "log10_prefactor": 13.7}, {"step": "cyclo[C(CHCH2)CHCHCHCH]* → cyclo[C(CHCH)CHCHCHCH]* + H*", "times": "2", "rev-vdW-DF2": [-0.18, 0.42, 9.8, 10.3, 10.7], "r²SCAN+rVV10": [-0.22, 0.42, 9.8, 10.4, 10.8], "optB88-vdW": [-0.1, 0.49, 9.0, 9.7, 10.2], "RPBE": [-0.09, 0.5, 8.9, 9.6, 10.1], "bonds_at_the_saddle": "C–H 1.59 Å", "log10_prefactor": 14.0}, {"step": "cyclo[C(CHCH)CHCHCHCH]* → cyclo[C(CHC)CHCHCHCH]* + H*", "times": "2", "rev-vdW-DF2": [-0.24, 0.36, 10.5, 11.0, 11.4], "r²SCAN+rVV10": [-0.29, 0.35, 10.5, 11.0, 11.4], "optB88-vdW": [-0.18, 0.4, 10.0, 10.6, 11.0], "RPBE": [-0.21, 0.38, 10.2, 10.8, 11.2], "bonds_at_the_saddle": "C–H 1.61 Å", "log10_prefactor": 14.1}, {"step": "cyclo[C(CHC)CHCHCHCH]* → CHCHCHC(CH)CHC*", "times": "2", "rev-vdW-DF2": [0.29, 0.95, 3.1, 4.8, 6.0], "r²SCAN+rVV10": [0.22, 1.0, 2.5, 4.3, 5.5], "optB88-vdW": [0.44, 1.01, 2.5, 4.2, 5.5], "RPBE": [0.43, 1.0, 2.5, 4.3, 5.5], "bonds_at_the_saddle": "C–C 1.99 Å", "log10_prefactor": 13.1}, {"step": "CHCHCHC(CH)CHC* → CCHCHC(CH)CHC* + H*", "times": "2", "rev-vdW-DF2": [-0.34, 0.25, 11.5, 11.8, 12.1], "r²SCAN+rVV10": [-0.38, 0.25, 11.5, 11.8, 12.1], "optB88-vdW": [-0.31, 0.27, 11.2, 11.6, 11.9], "RPBE": [-0.33, 0.25, 11.4, 11.8, 12.0], "bonds_at_the_saddle": "C–H 1.60 Å", "log10_prefactor": 14.0}, {"step": "CCHCHC(CH)CHC* → CCHCHCCHC* + CH*", "times": "2", "rev-vdW-DF2": [-0.44, 0.61, 7.0, 8.1, 9.0], "r²SCAN+rVV10": [-0.51, 0.71, 5.9, 7.2, 8.2], "optB88-vdW": [-0.47, 0.52, 8.0, 8.9, 9.6], "RPBE": [-0.5, 0.42, 9.0, 9.8, 10.4], "bonds_at_the_saddle": "C–C 1.93 Å", "log10_prefactor": 13.5}, {"step": "CCHCHCCHC* → CCHCHC* + CHC*", "rev-vdW-DF2": [-0.03, 1.11, 2.3, 4.3, 5.7], "r²SCAN+rVV10": [-0.11, 1.12, 2.2, 4.2, 5.6], "optB88-vdW": [0.01, 1.7, 3.8, 5.3], "RPBE": [-0.05, 1.13, 2.1, 4.1, 5.6], "bonds_at_the_saddle": "C–C 1.89 Å", "log10_prefactor": 14.0}, {"step": "CH* → C* + H*", "times": "2", "rev-vdW-DF2": [0.05, 0.84, 5.2, 6.6, 7.6], "r²SCAN+rVV10": [-0.04, 0.82, 5.4, 6.8, 7.8], "optB88-vdW": [0.11, 0.9, 4.6, 6.1, 7.2], "RPBE": [0.12, 0.9, 4.7, 6.2, 7.2], "bonds_at_the_saddle": "C–H 1.62 Å", "log10_prefactor": 14.1}, {"step": "CHC* + C* → CCHC*", "rev-vdW-DF2": [0.33, 1.23, 0.0, 2.3, 3.9], "r²SCAN+rVV10": [0.47, 1.34, -1.1, 1.4, 3.1], "optB88-vdW": [0.3, 1.25, -0.1, 2.2, 3.8], "RPBE": [0.27, 1.23, 0.1, 2.3, 3.9], "bonds_at_the_saddle": "C–C 1.90 Å", "log10_prefactor": 13.1}, {"step": "CCHC* + H* → CHCHC*", "rev-vdW-DF2": [-0.09, 0.56, 7.3, 8.3, 9.1], "r²SCAN+rVV10": [-0.06, 0.6, 6.9, 8.0, 8.8], "optB88-vdW": [-0.17, 0.56, 7.3, 8.4, 9.1], "RPBE": [-0.14, 0.56, 7.3, 8.4, 9.1], "bonds_at_the_saddle": "C–H 1.67 Å", "log10_prefactor": 13.3}, {"step": "CHCHC* + C* → CCHCHC*", "rev-vdW-DF2": [-0.28, 1.02, 2.0, 3.9, 5.3], "r²SCAN+rVV10": [-0.14, 0.5, 2.7, 4.2], "optB88-vdW": [-0.3, 1.04, 1.8, 3.8, 5.1], "RPBE": [-0.34, 1.01, 2.1, 4.0, 5.4], "bonds_at_the_saddle": "C–C 2.00 Å", "log10_prefactor": 12.9}, {"step": "2 H* → H2*, with no saddle by assumption", "times": "11/2", "note": "Many starts of H2* fell apart as they relaxed on the learned potential PET-MAD, so the simulation lets it split and rejoin with no saddle, beside any path that has one. DFT didn't test that.", "reaction_energy_eV": {"rev-vdW-DF2": 0.71, "r²SCAN+rVV10": 0.77, "optB88-vdW": 0.67, "RPBE": 0.66}}, {"step": "H2* → H2(g)", "times": "11/2", "rev-vdW-DF2": [0.52, 0.52, 9.1, 9.9, 10.5], "r²SCAN+rVV10": [0.69, 0.69, 7.3, 8.5, 9.3], "optB88-vdW": [0.44, 0.44, 9.9, 10.6, 11.1], "RPBE": [0.28, 0.28, 11.6, 12.0, 12.3], "log10_prefactor": 14.5}, {"step": "Ru* → Ru(s)", "reaction_energy_eV": {"rev-vdW-DF2": -1.34, "r²SCAN+rVV10": -1.37, "optB88-vdW": -1.26, "RPBE": -1.24}}]}, {"dose": "O3", "sum": "CCHCHCCHC* + 2 CCHCHC* + 37 O3(g) → 14 CO2(g) + 7/2 H2(g) + 37 O2(g) + 9 O*", "steps": [{"step": "CCHCHCCHC* → CCHCHC* + CHC*", "values": "as above"}, {"step": "CCHCHC* → CHCHC* + C*", "times": "3", "rev-vdW-DF2": [0.28, 1.3, -0.4, 1.9, 3.6], "r²SCAN+rVV10": [0.14, 1.3, -0.4, 2.0, 3.6], "optB88-vdW": [0.3, 1.33, -0.7, 1.7, 3.4], "RPBE": [0.34, 1.35, -1.0, 1.5, 3.2], "bonds_at_the_saddle": "C–C 2.00 Å", "log10_prefactor": 13.4}, {"step": "O3(g) → O2* + O*", "times": "37", "note": "No minimum was found for O3*, whose pieces stand for it.", "rev-vdW-DF2": [-5.37, 0.0, 5.1, 5.0, 5.0], "r²SCAN+rVV10": [-5.83, 0.0, 5.1, 5.0, 5.0], "optB88-vdW": [-5.46, 0.0, 5.1, 5.0, 5.0], "RPBE": [-4.38, 0.0, 5.1, 5.0, 5.0]}, {"step": "CHCHC* → CCHC* + H*", "times": "3", "rev-vdW-DF2": [0.09, 0.65, 7.6, 8.6, 9.3], "r²SCAN+rVV10": [0.06, 0.66, 7.5, 8.5, 9.2], "optB88-vdW": [0.17, 0.73, 6.7, 7.9, 8.7], "RPBE": [0.14, 0.7, 7.0, 8.1, 8.9], "bonds_at_the_saddle": "C–H 1.67 Å", "log10_prefactor": 14.3}, {"step": "CCHC* → CHC* + C*", "times": "3", "rev-vdW-DF2": [-0.33, 0.91, 4.3, 5.9, 7.1], "r²SCAN+rVV10": [-0.47, 0.86, 4.7, 6.3, 7.4], "optB88-vdW": [-0.3, 0.95, 3.9, 5.6, 6.8], "RPBE": [-0.27, 0.96, 3.7, 5.5, 6.7], "bonds_at_the_saddle": "C–C 1.90 Å", "log10_prefactor": 13.9}, {"step": "CHC* + O* → CHCO*", "times": "4", "rev-vdW-DF2": [0.84, 2.14, -9.6, -5.6, -2.8], "r²SCAN+rVV10": [0.98, 2.37, -12.0, -7.6, -4.5], "optB88-vdW": [0.85, 2.1, -9.2, -5.3, -2.5], "RPBE": [0.65, 2.05, -8.7, -4.9, -2.2], "bonds_at_the_saddle": "C–O 1.81 Å", "log10_prefactor": 13.2}, {"step": "CHCO* → CO* + CH*", "times": "4", "rev-vdW-DF2": [-0.89, 0.36, 10.0, 10.6, 11.1], "r²SCAN+rVV10": [-0.95, 0.43, 9.3, 10.1, 10.6], "optB88-vdW": [-0.99, 0.34, 10.2, 10.8, 11.3], "RPBE": [-1.11, 0.26, 11.1, 11.5, 11.9], "bonds_at_the_saddle": "C–C 1.74 Å", "log10_prefactor": 13.8}, {"step": "O2* → O2(g)", "times": "37", "rev-vdW-DF2": [1.0, 1.0, 5.8, 7.5, 8.7], "r²SCAN+rVV10": [0.82, 0.82, 7.7, 9.1, 10.1], "optB88-vdW": [1.02, 1.02, 5.5, 7.3, 8.5], "RPBE": [0.36, 0.36, 12.6, 13.1, 13.1], "log10_prefactor": 16.3}, {"step": "CH* → C* + H*", "times": "4", "values": "as above"}, {"step": "C* + O* → CO*", "times": "10", "rev-vdW-DF2": [0.25, 2.28, -10.4, -6.1, -3.2], "r²SCAN+rVV10": [0.44, 2.51, -12.7, -8.1, -4.8], "optB88-vdW": [0.18, 2.3, -10.6, -6.3, -3.3], "RPBE": [-0.21, 2.21, -9.6, -5.5, -2.6], "bonds_at_the_saddle": "C–O 1.77 Å", "log10_prefactor": 13.9}, {"step": "CO* + O* → CO2*", "times": "14", "rev-vdW-DF2": [1.39, 1.67, -4.9, -1.8, 0.4], "r²SCAN+rVV10": [1.45, 1.85, -6.7, -3.3, -0.9], "optB88-vdW": [1.46, 1.68, -5.0, -1.9, 0.3], "RPBE": [1.5, 1.68, -4.9, -1.8, 0.3], "bonds_at_the_saddle": "O–C 1.69 Å", "log10_prefactor": 12.9}, {"step": "CO2* → CO2(g)", "times": "14", "rev-vdW-DF2": [0.5, 0.5, 10.9, 11.8, 12.4], "r²SCAN+rVV10": [0.74, 0.74, 8.3, 9.7, 10.6], "optB88-vdW": [0.45, 0.45, 11.4, 12.2, 12.8], "RPBE": [-0.37, 0.0, 13.0, 13.1, 13.1], "log10_prefactor": 16.2}, {"step": "2 H* → H2*, with no saddle by assumption", "times": "7/2", "values": "as above"}, {"step": "H2* → H2(g)", "times": "7/2", "values": "as above"}]}, {"dose": "H2", "sum": "9 H2(g) + 9 O* → 9 H2O(g)", "steps": [{"step": "H2(g) → H2*", "times": "9", "rev-vdW-DF2": [-0.52, 0.0, 5.8, 5.7, 5.7], "r²SCAN+rVV10": [-0.69, 0.0, 5.8, 5.7, 5.7], "optB88-vdW": [-0.44, 0.0, 5.8, 5.7, 5.7], "RPBE": [-0.28, 0.0, 5.8, 5.7, 5.7]}, {"step": "H2* → 2 H*, with no saddle by assumption", "times": "9", "note": "Many starts of H2* fell apart as they relaxed on the learned potential PET-MAD, so the simulation lets it split and rejoin with no saddle, beside any path that has one. DFT didn't test that.", "reaction_energy_eV": {"rev-vdW-DF2": -0.71, "r²SCAN+rVV10": -0.77, "optB88-vdW": -0.67, "RPBE": -0.66}}, {"step": "H* + O* → OH*", "times": "18", "rev-vdW-DF2": [0.73, 1.64, -3.7, -0.7, 1.5], "r²SCAN+rVV10": [0.81, 1.77, -5.1, -1.8, 0.5], "optB88-vdW": [0.7, 1.64, -3.7, -0.7, 1.5], "RPBE": [0.67, 1.62, -3.5, -0.5, 1.6], "bonds_at_the_saddle": "O–H 1.33 Å", "log10_prefactor": 13.8}, {"step": "2 OH* → H2O* + O*", "times": "9", "rev-vdW-DF2": [-0.2, 0.33, 9.9, 10.3, 10.6], "r²SCAN+rVV10": [-0.18, 0.43, 8.9, 9.5, 10.0], "optB88-vdW": [-0.21, 0.33, 9.9, 10.4, 10.7], "RPBE": [-0.39, 0.18, 11.5, 11.7, 11.8], "bonds_at_the_saddle": "O–H 1.30 Å, H–O 1.16 Å", "log10_prefactor": 13.3}, {"step": "H2O* → H2O(g)", "times": "9", "rev-vdW-DF2": [0.61, 0.61, 9.0, 9.9, 10.6], "r²SCAN+rVV10": [0.74, 0.74, 7.6, 8.8, 9.6], "optB88-vdW": [0.61, 0.61, 9.0, 10.0, 10.6], "RPBE": [0.17, 0.17, 13.0, 13.1, 13.1], "log10_prefactor": 15.3}]}]}, "competing_reactions": {"fastest_steps_of_each_reactant_and_ligand": {"Ru(EtCp)2*": [{"step": "Ru(EtCp)2* → Ru(cyclo[C(CHCH3)CHCHCHCH])(EtCp)* + H*", "values": "as above"}, {"step": "Ru(EtCp)2* → Ru(EtCp)2(g)", "rev-vdW-DF2": [1.45, 1.45, 2.1, 4.8, 6.7], "r²SCAN+rVV10": [1.83, 1.83, -1.9, 1.5, 3.8], "optB88-vdW": [1.45, 1.45, 2.1, 4.8, 6.6], "RPBE": [-0.58, 0.0, 13.0, 13.1, 13.1], "log10_prefactor": 17.6}, {"step": "Ru(EtCp)2* + O* → Ru(EtCp)* + cyclo[C(CH2CH3)(O)CHCHCHCH]*", "note": "Its top isn't a converged saddle, but is held where a learned potential's was.", "rev-vdW-DF2": [-0.78, 1.4, 3.3, 4.7], "r²SCAN+rVV10": [-0.78, 1.21, 0.9, 2.9, 4.3], "optB88-vdW": [-0.78, 1.21, 1.0, 3.0, 4.4], "RPBE": [-0.3, 1.22, 0.8, 2.8, 4.3], "log10_prefactor": 13.6}], "H2*": [{"step": "H2* → 2 H*", "rev-vdW-DF2": [-0.71, 0.04, 13.0, 13.1, 13.1], "r²SCAN+rVV10": [-0.77, 0.02, 13.0, 13.1, 13.1], "optB88-vdW": [-0.67, 0.05, 13.0, 13.1, 13.1], "RPBE": [-0.66, 0.04, 13.0, 13.1, 13.1], "bonds_at_the_saddle": "H–H 1.18 Å", "log10_prefactor": 13.4}, {"step": "H2* → H2(g)", "values": "as above"}], "(EtCp)*": [{"step": "(EtCp)* → cyclo[C(CHCH3)CHCHCHCH]* + H*", "rev-vdW-DF2": [-0.63, 0.17, 12.1, 12.3, 12.4], "r²SCAN+rVV10": [-0.68, 0.17, 12.1, 12.2, 12.4], "optB88-vdW": [-0.57, 0.24, 11.4, 11.7, 11.9], "RPBE": [-0.48, 0.24, 11.3, 11.6, 11.8], "bonds_at_the_saddle": "C–H 1.46 Å", "log10_prefactor": 13.7}, {"step": "(EtCp)* + O* → cyclo[C(CHCH3)CHCHCHCH]* + OH*", "rev-vdW-DF2": [0.1, 1.27, 0.6, 2.8, 4.3], "r²SCAN+rVV10": [0.13, 1.39, -0.7, 1.7, 3.4], "optB88-vdW": [0.13, 1.32, 0.1, 2.3, 3.9], "RPBE": [0.19, 1.34, -0.2, 2.1, 3.8], "bonds_at_the_saddle": "C–H 1.41 Å, H–O 1.35 Å", "log10_prefactor": 13.9}]}, "the_precursor_alone": {"about": "One dose and purge of the precursor on the clean face at 400 °C, in rev-vdW-DF2's simulation.", "gases_given_off_less_taken_up_per_nm2": {"H2(g)": 7.3, "Ru(EtCp)2(g)": -1.3}, "left_on_each_nm2": {"CCHCHC*": 2.7, "CCHCHC(C)CHC*": 0.63, "CCHC*": 0.59, "CCHCHCCHC*": 0.1}, "one_of_its_routes": "Ru(EtCp)2(g) → Ru(s) + 2 CCHCHC(C)CHC* + 6 H2(g)", "steps": [{"step": "Ru(EtCp)2(g) → Ru(EtCp)2*", "values": "as above"}, {"step": "Ru(EtCp)2* → Ru(cyclo[C(CHCH3)CHCHCHCH])(EtCp)* + H*", "values": "as above"}, {"step": "Ru(cyclo[C(CHCH3)CHCHCHCH])(EtCp)* → Ru(EtCp)* + cyclo[C(CHCH3)CHCHCHCH]*", "values": "as above"}, {"step": "Ru(EtCp)* → Ru(cyclo[C(CHCH3)CHCHCHCH])* + H*", "values": "as above"}, {"step": "Ru(cyclo[C(CHCH3)CHCHCHCH])* → Ru* + cyclo[C(CHCH3)CHCHCHCH]*", "values": "as above"}, {"step": "cyclo[C(CHCH3)CHCHCHCH]* → cyclo[C(CHCH2)CHCHCHCH]* + H*", "times": "2", "values": "as above"}, {"step": "cyclo[C(CHCH2)CHCHCHCH]* → cyclo[C(CHCH)CHCHCHCH]* + H*", "times": "2", "values": "as above"}, {"step": "cyclo[C(CHCH)CHCHCHCH]* → cyclo[C(CHC)CHCHCHCH]* + H*", "times": "2", "values": "as above"}, {"step": "cyclo[C(CHC)CHCHCHCH]* → CHCHCHC(CH)CHC*", "times": "2", "values": "as above"}, {"step": "CHCHCHC(CH)CHC* → CCHCHC(CH)CHC* + H*", "times": "2", "values": "as above"}, {"step": "CCHCHC(CH)CHC* → CCHCHC(C)CHC* + H*", "times": "2", "rev-vdW-DF2": [-0.23, 0.34, 10.6, 11.2, 11.6], "r²SCAN+rVV10": [-0.27, 0.39, 10.1, 10.7, 11.2], "optB88-vdW": [-0.18, 0.29, 11.2, 11.6, 12.0], "RPBE": [-0.19, 0.18, 12.4, 12.6, 12.8], "bonds_at_the_saddle": "C–H 1.61 Å", "log10_prefactor": 14.2}, {"step": "2 H* → H2*, with no saddle by assumption", "times": "6", "values": "as above"}, {"step": "H2* → H2(g)", "times": "6", "values": "as above"}, {"step": "Ru* → Ru(s)", "values": "as above"}]}, "by_thermodynamics": {"about": "Each reactant's most favourable overall reaction by itself or with the film, whatever its rate, among the calculated solids and this network's gases, by rev-vdW-DF2's free energy at 300 °C.", "Ru(EtCp)2": {"reaction": "Ru(EtCp)2(g) → Ru(s) + 19/2 C(s) + 9/2 CH4(g)", "electronic energy, and free energy at 200, 300 and 400 °C with each gas at 1 bar, in eV": {"rev-vdW-DF2": [-4.77, -7.06, -7.48, -7.89], "r²SCAN+rVV10": [-4.83, -7.13, -7.55, -7.95], "optB88-vdW": [-4.96, -7.26, -7.68, -8.08], "RPBE": [-3.83, -6.12, -6.54, -6.95]}, "agreement": "The functionals agree on the sign at 300 °C, where they differ by up to 1.14 eV, or 16% of its mean size."}, "O3": {"reaction": "3/2 Ru(s) + O3(g) → 3/2 RuO2(s)", "electronic energy, and free energy at 200, 300 and 400 °C with each gas at 1 bar, in eV": {"rev-vdW-DF2": [-6.59, -5.51, -5.3, -5.09], "r²SCAN+rVV10": [-7.4, -6.32, -6.11, -5.9], "optB88-vdW": [-7.05, -5.96, -5.75, -5.54], "RPBE": [-5.23, -4.15, -3.94, -3.73]}, "agreement": "The functionals agree on the sign at 300 °C, where they differ by up to 2.17 eV, or 41% of its mean size."}, "H2": "none"}, "decomposition_in_the_gas": {"method": "Single points in Gaussian bases in our DFT code, on PBE0-D3(BJ) structures, for the single steps that a search with the learned potential OrbMol-v2 found likeliest. Saddles have transition-state theory's rates, and bonds that break without one a ceiling, from rejoining at every collision. The rates are for 10 Pa of the vapour in 100 Pa of N2, and are forward ones alone, so less is lost where the products rejoin. Surfaces, chains and routes of several steps aren't counted, and can be far faster. Against 5 measured rates of silanes' and aluminium alkyls' eliminations at high pressure, the rates were off by a mean factor of 18.1 in ωB97M-V, 19.8 in PBE0-D3(BJ) and 86.0 in r²SCAN-D4. As free-energy barriers, in ωB97M-V, 8 differences between them of over 0.2 eV (0.68 on average) were 29% off, and 100% had the right sign. So ωB97M-V missed our pass mark (tenfold, with differences under 50% off and 85% right in sign). No transition metal's rate was checked, nor the slowing at low pressure. These rates aren't in the simulation.", "Ru(EtCp)2": {"fastest_at_400_°C": "Ru(EtCp)2 → Ru(cyclo[C(CH2)CHCHCHCH])(EtCp) + CH3", "log10 of a ceiling on the calculated channels' forward rate per second at 200, 300 and 400 °C": {"ωB97M-V": [-18.3, -11.7, -7.0], "PBE0-D3(BJ)": [-16.8, -10.4, -5.9], "r²SCAN-D4": [-13.3, -7.5, -3.5], "ωB97M(2)": [-18.6, -11.9, -7.2], "CCSD(T)": [-17.8, -11.2, -6.6]}}, "O3": {"fastest_at_400_°C": "O3 → O2 + O", "log10 of a ceiling on the calculated channels' forward rate per second at 200, 300 and 400 °C": {"ωB97M-V": [0.5, 1.8, 2.7], "PBE0-D3(BJ)": [0.5, 1.8, 2.7], "r²SCAN-D4": [-1.4, 0.2, 1.4], "ωB97M(2)": [0.3, 1.6, 2.5], "CCSD(T)": [-1.6, 0.1, 1.3]}}, "H2": {"fastest_at_400_°C": "H2 → 2 H", "log10 of a ceiling on the calculated channels' forward rate per second at 200, 300 and 400 °C": {"ωB97M-V": [-39.8, -31.6, -25.8], "PBE0-D3(BJ)": [-38.0, -30.1, -24.5], "r²SCAN-D4": [-39.4, -31.3, -25.6], "ωB97M(2)": [-39.8, -31.6, -25.8], "CCSD(T)": [-40.2, -31.9, -26.1]}}}}, "simulated_growth": {"about": "Simulated every 25 °C. Growth is the metal's atoms a nm² in the last cycle, and counts from 0.15. It's unlimited, as in chemical vapour deposition, if it's over 30 or if a dose of the precursor by itself still deposits over a quarter as much after 200 to 1,900 s of it, on the shared steps, which lack any traps or routes that this cycle's add. That deposit may then still be changing, by tenfold or more. What one reactant deposits otherwise is named at about that share, and etching is a net loss of the metal. Such rates assume an endless supply of gas. Self-limited growth needn't be saturated, since the cycle may clear the residues that stop a reactant by itself. A window is where growth is self-limited, the metal's share of the deposit is within 9 at.% of the film's, the precursor doesn't go on depositing with its residues, and no foreign solid is named. One is named only if it's favoured at the end of every dose (in unlimited growth, of the precursor's), among the elements and the incomplete set of compounds, nearly all binary, that were calculated. The face also has to hold over one atom a nm² of each of its foreign elements, even if only in whole ligands, so a solid may be favoured within a window too. Of several, the one that gains most for each of its atoms is named, though another may be more stable. Wherever growth passed those tests as self-limited, up to five cycles were also run with the precursor's dose 100 times as long, and likewise with that of any co-reactant with Al or Zn. The precursor's part of a deposit is its metal, and that co-reactant's is all the rest. Unless that part was then under 4.5 atoms a nm², or under 7.5 times the usual growth, whole runs followed with the dose 10 and 100 times as long, and one that swings gives its mean. A rise from one length to the next is steep if each usual dose's length adds over 0.15 atoms a nm², and over a quarter of the usual growth. Growth doesn't count as self-limited where that part passes 45 atoms a nm² (80 for the precursor on a metal, with a co-reactant of Si or B, or with one of Al or Zn where the precursor alone deposits under 0.15) with or after a steep rise, even if it then levels off. Where the hundredfold dose gave under 45, but over 13.5 and over 22.5 times the usual growth, a dose 1,000 times as long was run too, which counts only if its own rise is steep. All those runs start from the clean face, which a longer dose can poison sooner, so a rise can be missed. The amounts are given up to 400 °C, and not for the further runs. All four functionals put every checked deposition from a halide, a carbonyl or RuO4 too far uphill, by about half of its enthalpy's mean size, so a lack of growth, or etching, may be false even where they agree.", "doubt": "The precursor's carbon has no sink in the model's main runs, so any that stays shuts the face, and limits the growth by assumption. A lack of deposition by the precursor alone, or a window's upper end, is therefore no sign that it's stable. In the other limit, if its carbon can also become graphite with no barrier, which may be too easy, the precursor alone first goes on depositing at 250 °C in rev-vdW-DF2. Only bare C atoms and chains become graphite, so any other fragments can jam the face, and delay that by over 100 K. Up to 400 °C the film is etched as RuO4 in only some functionals (350 to 400 °C in RPBE), so that may be their error. Whether rev-vdW-DF2 has a window rests on which adsorbates are assumed to crowd each other.", "rev-vdW-DF2": {"outcomes": {"50 to 125 °C": "no growth of Ru, with solid RuO2 favoured", "150 °C": "no growth of Ru", "175 to 650 °C": "self-limited growth"}, "°C": [100, 150, 200, 250, 300, 350, 400], "Ru in a cycle": [0, 0.039, 1.2, 1.3, 1.3, 1.3, 1.3], "Ru from the precursor alone, with no sink for its carbon": [0, 0, 0, 0, 0, 0, 0], "Ru from the precursor alone, if its residues can form solids, and its carbon graphite, with no barrier": [0, 0, 0, 1.8, 3.1, 43, 700], "C left in broken ligands by its first dose": [18, 18, 18, 18, 18, 18, 18], "at_150_°C_where_the_cycles_give_no_growth": {"left_on_each_nm2": {"O*": 13, "CCHCHC*": 3.0, "RuO(EtCp)*": 0.62, "H*": 0.51}, "most_limiting_step": "CCHCHC* → CHCHC* + C*, in the dose and purge of O3. Its barrier on the bare face is 1.30 eV. Made ten times faster both ways, it raises the growth a few cycles later from 0.039 to 0.14, the most of 32 tried that pile up no residue. Over the last 20 of 200 more cycles the mean growth is 0.14 with that haste, and 0.039 without."}}, "r²SCAN+rVV10": {"outcomes": {"50 to 175 °C": "no growth of Ru, with solid RuO2 favoured", "200 to 650 °C": "self-limited growth"}, "°C": [100, 150, 200, 250, 300, 350, 400], "Ru in a cycle": [0, 0, 1.3, 1.3, 1.3, 1.3, 1.3], "Ru from the precursor alone, with no sink for its carbon": [0, 0, 0, 0, 0, 0, 0], "Ru from the precursor alone, if its residues can form solids, and its carbon graphite, with no barrier": [0, 0, 0, 1.6, 1.9, 4.8, 87], "C left in broken ligands by its first dose": [20, 19, 19, 19, 18, 18, 18], "at_175_°C_where_the_cycles_give_no_growth": {"left_on_each_nm2": {"O*": 14, "H*": 3.1, "RuO(EtCp)*": 2.2, "CCHCHC*": 0.32}, "most_limiting_step": "H* + O* → OH*, in the dose and purge of H2. Its barrier on the bare face is 1.77 eV. Made ten times faster both ways, it raises the growth a few cycles later from 0.0002 to 0.47, the most of 30 tried that pile up no residue. Over the last 20 of 200 more cycles the mean growth is 0.46 with that haste, and 0.0002 without."}}, "optB88-vdW": {"outcomes": {"50 to 150 °C": "no growth of Ru, with solid RuO2 favoured", "175 to 575 °C": "self-limited growth", "600 to 650 °C": "no growth of Ru"}, "°C": [100, 150, 200, 250, 300, 350, 400], "Ru in a cycle": [0, 0, 0.76, 1.3, 1.2, 1.2, 1.1], "Ru from the precursor alone, with no sink for its carbon": [0, 0, 0, 0, 0, 0, 0], "Ru from the precursor alone, if its residues can form solids, and its carbon graphite, with no barrier": [0, 0, 0, 1.9, 3.5, 43, 640], "C left in broken ligands by its first dose": [18, 18, 18, 18, 17, 17, 15], "at_150_°C_where_the_cycles_give_no_growth": {"left_on_each_nm2": {"O*": 14, "CCHCHC*": 2.2, "RuO(EtCp)*": 1.1}, "most_limiting_step": "OH* + H* → H2O*, in the dose and purge of H2. Its barrier on the bare face is 1.33 eV. Made ten times faster both ways, it raises the growth a few cycles later from 2.6e-07 to 0.00012, the most of 3 tried that pile up no residue. Over the last 20 of 200 more cycles the mean growth is 0.00013 with that haste, and 2.4e-07 without."}}, "RPBE": {"outcomes": {"50 to 150 °C": "no growth of Ru, with solid RuO2 favoured", "175 to 325 °C": "no growth of Ru", "350 to 650 °C": "etching"}, "°C": [100, 150, 200, 250, 300, 350, 400], "Ru in a cycle": [0, 0, 0, 0, 0, -0.17, -1.1], "Ru from the precursor alone, with no sink for its carbon": [0, 0, 0, 0, 0, 0, 0], "Ru from the precursor alone, if its residues can form solids, and its carbon graphite, with no barrier": [0, 0, 0, 0, 0, 0, 0], "C left in broken ligands by its first dose": [0, 0, 0, 0, 0, 0, 0], "at_325_°C_where_the_cycles_give_no_growth": {"left_on_each_nm2": {"O*": 3.6}}}, "rev-vdW-DF2, if every adsorbate crowds every other": {"50 to 225 °C": "no growth of Ru, with solid RuO2 favoured", "250 to 425 °C": "no growth of Ru, with solid C favoured", "450 to 500 °C": "self-limited growth, with solid C favoured", "525 to 650 °C": "self-limited growth"}}, "one_simulated_cycle": {"about": "Cycle 3 of rev-vdW-DF2's simulation at 300 °C, on each nm². Only the largest amounts are given.", "doses": [{"dose": "Ru(EtCp)2", "gases_given_off_less_taken_up": {"H2(g)": 7.1, "Ru(EtCp)2(g)": -1.3}, "left_after_its_purge": {"O*": 3.7, "CCHCHC*": 2.9, "CCHCHCCHC*": 0.47, "CCHCHC(C)CHC*": 0.29, "CHCCHC*": 0.21, "CCHC*": 0.15}}, {"dose": "O3", "gases_given_off_less_taken_up": {"O2(g)": 24000000, "O3(g)": -16000000, "CO2(g)": 18, "H2(g)": 3.9, "H2O(g)": 0.47}, "left_after_its_purge": {"O*": 16}}, {"dose": "H2", "gases_given_off_less_taken_up": {"H2(g)": -12, "H2O(g)": 12}, "left_after_its_purge": {"O*": 3.7}}]}, "simulated_window_up_to_400_°C": {"rev-vdW-DF2": "175 to 400 °C", "r²SCAN+rVV10": "200 to 400 °C", "optB88-vdW": "175 to 400 °C", "RPBE": "none", "agreement": "The functionals disagree on whether there is one.", "rev-vdW-DF2, if every adsorbate crowds every other": "none", "what the precursor's own deposition leaves of each window if its carbon can also become graphite with no barrier": {"rev-vdW-DF2": "175 to 225 °C", "r²SCAN+rVV10": "200 to 225 °C", "optB88-vdW": "175 to 225 °C"}, "caveat": "Within rev-vdW-DF2's window, a long dose of the precursor by itself favours solid C. It might go on decomposing on that solid, which the model can't show, so a real window may end far lower.", "solids_within_a_cycle": "At 300 °C rev-vdW-DF2 favours solid C after Ru(EtCp)2, by 0.58 eV an atom; and RuO2 after O3, by 0.80 eV an atom. The model keeps such atoms on top, for another dose to remove, so a real film may be less pure, or that solid."}}